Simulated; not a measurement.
{"formula": "Pd3Te2Se2", "space_group": "C2/m", "property": "orbital make-up of the electronic states", "method": {"name": "r²SCAN, with Löwdin's projections of the states", "program": "our DFT code", "known_error": "In our tests on 61 crystals, our DFT code and VASP agreed within 0.05 eV on a centre and 1 point on a share nine times in ten, but another choice of orbitals often changes a share by 10 to 60% of itself, and typically moves a centre by 0.1 eV, or by 0.3 for an early metal's d and 0.7 for a metal's p."}, "notes": ["Our DFT code projects the states on free atoms' orbitals, made orthogonal by Löwdin's method, and our own script averages over energy, so counts and shares are approximate.", "A shell's centre is the mean energy of the middle 80% of its filled states, over all its element's atoms, and its marks are the means around their 10% and 90% points. Its count includes its share of the bonds, so a formally empty shell has one too.", "Energies are from the Fermi level, and states are counted down to −12 eV, or −17 for Te 5s, Te 5p and Se 4p. A shell may have gaps between its marks, so its centre is a mean and needn't be a level. Weight in a distant band can pull a mark far out, and the centre too.", "Densities of states are of both spins, and are converged to about 5%, except beside narrow peaks and in dips. Those at the Fermi level are averaged over about 0.1 eV, so beside a steep edge they take in its tail.", "The rest of the states lies in shells that aren't named, such as most elements' outer s, or in no orbital, as between the atoms. Most metals' empty p shells aren't projected on, so their neighbours' counts and shares take in part of that weight.", "These states are calculated without spin–orbit coupling, which would split Se 4p and Te 5p."], "structure": {"cell": {"a": 12.997, "b": 3.9, "c": 6.743, "beta": 108.17}, "sites": [["Pd", "2a", 0, 0, 0], ["Pd", "4i", 0.2381, 0, 0.7427], ["Te", "4i", 0.3723, 0, 0.1331], ["Se", "4i", 0.1514, 0, 0.3361]], "relaxed_in": "r²SCAN", "starting_structure": "a calculated one from the Alexandria database"}, "values": {"filled_shells": {"Pd 4d": {"electrons_per_atom": 9.1, "centre_eV": -3.34, "lower_mark_eV": -5.2, "upper_mark_eV": -1.6}, "Te 5s": {"electrons_per_atom": 1.8, "centre_eV": -11.82, "lower_mark_eV": -12.4, "upper_mark_eV": -6.7}, "Te 5p": {"electrons_per_atom": 4.0, "centre_eV": -3.59, "lower_mark_eV": -5.7, "upper_mark_eV": -0.8}, "Se 4p": {"electrons_per_atom": 4.4, "centre_eV": -3.34, "lower_mark_eV": -5.7, "upper_mark_eV": -0.7}}, "states_at_the_fermi_level_per_eV_per_atom": 0.46, "mean_states_per_eV_per_atom_in_ranges_from_the_fermi_level": {"−1.5 to 0 eV": 0.6, "−0.3 to 0 eV": 0.35, "0 to 0.3 eV": 0.52, "0 to 1.5 eV": 0.55}, "shares_at_the_fermi_level_percent": {"Te 5p": 35, "Pd 4d": 31, "Se 4p": 24, "Te 5s": 2, "the rest": 7}, "states_at_the_fermi_level_per_eV_per_atom_of_its_element": {"Pd 4d": 0.33, "Te 5s": 0.031, "Te 5p": 0.57, "Se 4p": 0.39}}, "ground_state": {"method": "r²SCAN", "program": "our DFT code", "energy_above_hull_meV_per_atom": 84, "magnetic_order": "none"}, "notes_on_the_results": {"notes": ["Within 1.5 eV of the Fermi level the density of states, per eV and atom and averaged over about 0.1 eV, is highest (0.81) at −1.05 eV. Within 1.5 eV of the Fermi level it is lowest (0.33) at −0.20 eV."]}, "run_times": {"this_property": ["Our DFT code, r²SCAN single point with density of states (7 atoms, 600 k-points, 3,240-point k-mesh for the density of states): 92 s on 16 vCPUs (Intel Xeon)."]}}